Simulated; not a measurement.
{"formula": "BaMgAsF", "space_group": "P4/nmm", "property": "dielectric response", "method": {"name": "r²SCAN perturbation theory, at 0 K", "program": "dft", "known_error": "In our tests against measurements, in r²SCAN, electronic permittivities of main-group and closed-shell compounds were typically 4% too high (65 crystals), and static ones under 20 were 4% off (85, mostly measured at room temperature)."}, "notes": ["The indices and the reflectance, at normal incidence, hold well below the gap and above the vibrations, and the polarisability is by Clausius and Mossotti's relation. A single permittivity is a mean over directions, and the single index and the reflectance follow from the mean electronic permittivity. The principal indices are listed lowest first, and the birefringence is their spread.", "Tensors have x along a and y in the plane of a and b, and a Born tensor is that of the atom at its site's listed position, with a row for each direction of the field.", "The listed frequencies are harmonic, at Γ and transverse, with each degenerate set given once. Stability away from Γ wasn't calculated.", "The remaining notes are on the crystal's structure and ground state.", "The gap in r²SCAN is typically 20 to 30% too narrow, by our tests."], "caution": "Some of these results are doubtful; see the notes after them.", "structure": {"origin_choice": 2, "cell": {"a": 4.397, "c": 9.608}, "sites": [["Ba", "2c", 0.25, 0.25, 0.346], ["Mg", "2a", 0.75, 0.25, 0], ["As", "2c", 0.25, 0.25, 0.8401], ["F", "2b", 0.75, 0.25, 0.5]], "relaxed_in": "r²SCAN", "starting_structure": "a calculated one, made by putting other elements into a structure from the Materials Project or the Crystallography Open Database and relaxing it with the learned potential PET-OMat"}, "values": {"static_permittivity": 13.5, "electronic_permittivity": 5.48, "ionic_permittivity": 8.02, "refractive_index": 2.34, "principal_refractive_indices": [2.113, 2.447, 2.447], "birefringence": 0.333, "reflectance_below_the_gap": 0.161, "electronic_polarisability_Å3_per_formula_unit": 13.3, "static_permittivity_tensor": [[13.7, 0, 0], [0, 13.7, 0], [0, 0, 13.1]], "electronic_permittivity_tensor": [[5.99, 0, 0], [0, 5.99, 0], [0, 0, 4.47]], "born_charges_e": [{"site": "Ba", "mean": 2.97, "tensor": [[2.71, 0, 0], [0, 2.71, 0], [0, 0, 3.48]]}, {"site": "Mg", "mean": 1.37, "tensor": [[1.78, 0, 0], [0, 1.78, 0], [0, 0, 0.57]]}, {"site": "As", "mean": -2.56, "tensor": [[-3.02, 0, 0], [0, -3.02, 0], [0, 0, -1.64]]}, {"site": "F", "mean": -1.78, "tensor": [[-1.47, 0, 0], [0, -1.47, 0], [0, 0, -2.41]]}], "infrared_active_frequencies_cm-1": [66, 85, 200, 232, 243, 321], "permittivity_that_each_adds": [2.19, 1.76, 1.51, 1.45, 1.1, 0.0], "other_optical_frequencies_cm-1": [82, 123, 135, 165, 202, 215, 243, 298], "highest_polar_longitudinal_frequency_cm-1": 331}, "ground_state": {"method": "r²SCAN", "program": "dft", "energy_above_hull_meV_per_atom": 0, "magnetic_order": "none"}, "notes_on_the_results": {"notes": ["The k-mesh may be coarse for the vibrations. It wasn't refined further, since a small error in their forces would change the static permittivity by under 4%.", "Of the 8.02 that the ions add to the mean permittivity, 2.19 comes from the vibration at 66 cm⁻¹ (kinetic energy 45% As, 35% Ba and 16% Mg), 1.76 from that at 85 cm⁻¹ (53% As and 40% Ba) and 1.51 from that at 200 cm⁻¹ (89% F and 11% Ba). The polar vibrations' mean frequency, weighted by what each adds and taken over inverse squares, is 98 cm⁻¹.", "The lowest optical vibration's kinetic energy is 45% As, 35% Ba and 16% Mg, and the highest one's 69% Mg, 18% As and 11% F.", "The structure's symmetry forbids piezoelectricity."]}, "run_times": {"this_property": ["r²SCAN DFPT Γ-point phonons, permittivity and Born charges with their ground state (8 atoms, 72 k-points, further k-points of its own for the field's response): 32 s on 16 vCPUs (AMD EPYC)."]}}